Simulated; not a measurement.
{"formula": "CsBiGeS4", "space_group": "P2_1/c", "property": "the gap and the moments in HISS, a hybrid with two range separations", "method": {"name": "a middle-range hybrid, starting from the crystal as relaxed in r²SCAN+rVV10", "program": "dft", "run_in": "HISS", "in_general": "HISS has exact exchange only at middle range (Lucero et al., 2012). Spin–orbit coupling and zero-point motion are left out. Allowing for those, in our tests it usually beat HSE06 in main-group semiconductors above 1.5 eV (tetrahedral ones mostly within 0.3), copper and silver halides, and wide-gap ionic crystals, though there it stays too narrow. Narrower gaps were too wide, and transition-metal oxides' by up to 3 eV. The DFT code gives the levels and the moments, and our own scripts find the band edges among them.", "caveats": ["Spin–orbit coupling, which is left out, may narrow this gap. In our tests on 266 insulators with bismuth, pooled over methods from PBE and r²SCAN to hybrids and G₀W₀, it took 0.45 eV off the gap in the median, and up to 1.7.", "The authors of HISS fitted its three parameters partly to the band gaps of a small set of solids, and this crystal may have been among them."]}, "notes": ["The DFT code calculated the crystal as relaxed in r²SCAN+rVV10, with no atom moved, in HISS, which has exact exchange only at middle range, on PBE: at most 36%, where two electrons are 0.8 Å apart, and none where they meet or are far apart."], "values": {"band_gap_by_HISS_in_eV": 2.86, "excess_of_the_least_direct_gap_over_the_band_gap_by_HISS_in_eV": 0.22}, "structure": {"cell": {"a": 6.543, "b": 6.847, "c": 18.995, "beta": 111.41}, "sites": [["Cs", "4e", 0.2103, 0.2523, 0.4667], ["Bi", "4e", 0.3166, 0.7054, 0.2766], ["Ge", "4e", 0.1228, 0.2267, 0.6621], ["S", "4e", 0.1471, 0.1689, 0.7806], ["S", "4e", 0.2267, 0.7547, 0.4096], ["S", "4e", 0.3127, 0.5157, 0.1402], ["S", "4e", 0.3007, 0.008, 0.1496]], "relaxed_in": "r²SCAN+rVV10", "starting_structure": "a measured one from the Crystallography Open Database"}, "notes_on_the_results": {"notes": ["Band gap (HISS): 2.86 eV, indirect, from a point near k = (0.21, 0.17, 0.25) to the zone-boundary point k = (0.5, 0, −1). The least direct gap is 3.08 eV, at the zone-boundary point k = (0.5, 0, −1). Spin–orbit coupling, which is left out, may narrow this gap. In our tests on 266 insulators with bismuth, pooled over methods from PBE and r²SCAN to hybrids and G₀W₀, it took 0.45 eV off the gap in the median, and up to 1.7. r²SCAN+rVV10's own gap is 2.11 eV, and its least direct gap is 2.24 eV. Here k is in the reciprocal axes of the conventional cell."]}, "run_times": {"this_calculation": ["HISS single point with band energies (28 atoms, 12 k-points, bands at 7 k-points): 3.6 min on 32 vCPUs (AMD EPYC)."]}}